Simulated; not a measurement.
{"property": "adsorption energy", "adsorbate": "Si2Cl6", "adsorbate_name": "hexachlorodisilane", "adsorbate_formula": "Cl6Si2", "surface": "bare MgO(100)", "series": ["Adsorption of Si2Cl6 on bare oxides, changing the oxide"], "definition": "The energy of the slab with one adsorbate, less those of the relaxed clean slab and the free adsorbate, so that a negative one means binding. It has no zero-point, thermal or spin–orbit term.", "method": "Plane-wave PAW DFT, with a dipole correction and Gaussian smearing of 0.01 eV, extrapolated to none. r²SCAN+rVV10 relaxed the slabs at a cutoff of 570 eV with the Γ point. rev-vdW-DF2, RPBE-D3, HSE06-D3 and ωB97M-V are self-consistent single points on those structures, at 510 eV (570 for ωB97M-V). D3 is the dftd3 library's, with zero damping for RPBE and Becke–Johnson damping for HSE06. The free adsorbate is in a box, at Γ. The DFT code's cutoffs are the middle of a smooth edge, and its single points have its search for lower electronic states. The slab's runs have no spin, and that with the adsorbate was tested for a magnetic state.", "slab": "The slab was cut from the bulk crystal, with 3 planes, of which the lowest is held. Its back is bare and relaxed. Its cell has 48 Mg and 48 O, and one adsorbate on one side, which is 0.71 per nm².", "search": "The learned potential PET-MAD with D3 and another learned potential proposed poses from 240 starts and 48 further moves. DFT took a few steps in 7 trials, and went on to relax 3. The search was for the whole molecule, and didn't look for its reactions, whose products may lie much lower. Starts were put in contact, so a barrier may lie between the gas and a structure here.", "known_errors": "Against 25 measured energies of small molecules on bare MgO, TiO₂ and ZnO, r²SCAN+rVV10 passed our check. It missed them by 0.12 eV on average (20% of their mean), always binding too strongly, and changes between like cases by 0.08 eV (23%). The other methods' errors in the energies were 9% in rev-vdW-DF2, 17% in RPBE-D3, 24% in HSE06-D3 and 19% in ωB97M-V. None of those adsorbates had Cl or Si, so this case counts as unchecked. In 76 adsorptions of molecules on silicon and, less often, its oxide and nitride, mostly weak ones, the mean differences from our values corrected to CCSD(T) were 8% (0.05 eV) for r²SCAN+rVV10, 10% for rev-vdW-DF2, 12% for ωB97M-V, 15% for RPBE-D3 and 17% for HSE06-D3. In 70 random cases, two searches that were at least as thorough as this one differed by over 0.05 eV in five (by up to 1.2 eV, or about 50%), and in a sixth only one of them found a minimum with the molecule whole. So a lower structure is missed in a few per cent or more. In 25 cases, 1.3 to 2 times the area moved the energy by 0.02 eV on average (1%), and 0.19 at most. In 27 cases on nine crystalline faces, a slab half as thick again moved it by 0.01 eV on average (1%) and 0.08 at most, but on rutile TiO₂(110) the thickness moved it by up to 0.3 eV (12%).", "adsorption_energy_eV": {"r²SCAN+rVV10": -1.79, "rev-vdW-DF2": -1.48, "RPBE-D3": -1.76, "HSE06-D3": -2.38, "ωB97M-V": -1.89}, "agreement": "The 5 functionals agree on the sign. They span 0.90 eV, or 50% of r²SCAN+rVV10's value.", "in_r²SCAN+rVV10": {"geometry": {"about": "A bond here is a distance within 0.4 Å of the sum of two covalent radii, or 0.3 Å with H.", "binding": "1 of its Si is bonded to 1 O of the surface; 3 of its Cl are each bonded to 1 Mg of the surface. Within the slab 1 Mg–O bond opened.", "bonds_to_the_surface": {"adsorbate Si (which had bonds to 3 Cl and 1 Si) to surface O (which had bonds to 5 Mg)": {"ang": [1.65], "bond_index_ICOBI": [0.81]}, "adsorbate Cl (which had bonds to 1 Si) to surface Mg (which had bonds to 5 O)": {"ang": [2.55, 2.55, 2.74], "bond_index_ICOBI": [0.11, 0.11, 0.09]}}, "height_of_its_lowest_Si_over_the_outermost_Mg_and_O_ang": 2.25, "its_most_changed_bonds_free_and_adsorbed_ang": {"Si–Cl": [[2.033, 2.267], [2.034, 2.266], [2.034, 2.132], [2.033, 2.071]], "Si–Si": [[2.327, 2.4]]}, "largest_move_in_the_slab_but_for_H_ang": {"O": 0.6}, "shortest_distance_to_its_periodic_images_ang": 6.8}, "parts_of_the_energy_eV": {"straining_the_slab": 1.54, "straining_the_adsorbate": 3.42, "joining_the_two_in_those_shapes": -6.75}, "rVV10's_term_within_the_whole_eV": -0.59, "bader_charges_e": {"net_on_the_adsorbate's_atoms": -0.15, "at_its_closest_bonds_before_and_after": {"adsorbate Si (which had bonds to 3 Cl and 1 Si)": [2.27, 2.47], "surface O (which had bonds to 5 Mg)": [-1.74, -1.74], "adsorbate Cl (which had bonds to 1 Si)": [-0.76, -0.79], "surface Mg (which had bonds to 5 O)": [1.74, 1.75]}}, "dipole_of_the_free_adsorbate_debye": 0.0, "shift_of_the_vacuum_level_on_adsorption_eV": 1.11, "other_relaxed_structures": [{"binding": "1 of its Si is bonded to 1 O of the surface; 3 of its Cl are each bonded to 1 Mg of the surface. Within the slab 1 Mg–O bond opened.", "closest_bonds": ["adsorbate Si (which had bonds to 3 Cl and 1 Si) to surface O (which had bonds to 5 Mg), 1.66 Å", "adsorbate Cl (which had bonds to 1 Si) to surface Mg (which had bonds to 5 O), 2.48 Å"], "energy_from_the_same_zero_eV": -1.67}, {"binding": "2 of its Si are each bonded to 1 O of the surface; 5 of its Cl are each bonded to 1 Mg of the surface. It has rearranged. Within the adsorbate 1 Si–Cl bond opened and 1 Si–Cl bond formed. Within the slab 1 Mg–O bond opened.", "energy_from_the_same_zero_eV": -1.29}], "structure": {"about": "In Å, from the slab's nearest atom, with z along the outward normal.", "cell_ang": [[11.866, 0.0, 0.0], [0.0, 11.866, 0.0], [0.0, 0.0, 25.0]], "adsorbate": ["Si 1.47 -1.47 2.82", "Cl 1.58 1.58 2.02", "Si -0.01 0.01 1.65", "Cl -1.59 -1.57 2.02", "Cl -1.47 1.47 2.20", "Cl 3.50 -1.22 2.52", "Cl 1.09 -1.10 4.79", "Cl 1.20 -3.50 2.51"], "nearest_atoms_of_the_slab": ["O 0.00 0.00 0.00", "Mg -1.64 -1.53 -0.53", "Mg 1.53 1.64 -0.53", "Mg -1.64 1.64 -0.53", "Mg 1.51 -1.51 -0.65", "Mg 1.42 -4.40 -0.61", "Mg 4.40 -1.42 -0.61", "O -3.06 -2.94 -0.63", "O 2.94 3.06 -0.63", "O 2.89 0.05 -0.64", "O -0.05 -2.89 -0.64", "O -3.01 0.07 -0.62", "O -0.06 3.01 -0.62", "O -3.05 3.05 -0.61", "O 2.92 -2.92 -0.63", "Mg -1.54 -4.40 -0.63", "Mg 4.40 1.55 -0.63", "Mg -0.06 0.07 -2.82"]}}, "orbital_levels_from_the_vacuum_eV": {"about": "A thin slab's edges differ from a thick crystal's, and may be those of either face. An empty level within 1.2 eV of the vacuum is left out.", "r²SCAN+rVV10": {"clean_slab_over_the_whole_zone": {"highest_filled": -5.45, "lowest_empty": -1.36}, "free_adsorbate": {"highest_filled": -7.79, "lowest_empty": -1.72}, "with_the_adsorbate_on_the_mesh": {"highest_filled": -6.52, "lowest_empty": -2.83, "shares_of_those_on_the_adsorbate": [0.0, 0.89]}}, "HSE06": {"clean_slab_over_the_whole_zone": {"highest_filled": -6.1, "lowest_empty": -1.22}, "free_adsorbate": {"highest_filled": -8.34, "lowest_empty": -1.53}, "with_the_adsorbate_on_the_mesh": {"highest_filled": -7.24, "lowest_empty": -2.57, "shares_of_those_on_the_adsorbate": [0.0, 0.89]}}}, "runs_below": "They are those on the slab with its adsorbate, and any that ran out of memory. The references' had like inputs, and are left out with their warnings. The first steps were stopped after six on purpose, which the DFT code can call a failure.", "run_times": ["relaxations with a learned potential, and not DFT (104 atoms): 33 s on one shared H100.", "search for poses with the learned potential PET-MAD-S 1.6.0 and D3 (104 atoms): 740 s on 16 vCPUs (Intel Xeon).", "r²SCAN+rVV10 first steps from several poses in the DFT code, 2 runs (104 atoms): 195 to 608 s each on 8 vCPUs (AMD EPYC, Intel Xeon).", "r²SCAN+rVV10 relaxation (104 atoms): 129 s on 8 vCPUs (AMD EPYC).", "r²SCAN+rVV10 single point, 3 runs (104 atoms): 121 to 245 s each on 8 vCPUs (AMD EPYC, Intel Xeon).", "rev-vdW-DF2 and RPBE single points (104 atoms): 100 s on 8 vCPUs (Intel Xeon).", "HSE06 single point (104 atoms): 278 s on 8 vCPUs (AMD EPYC).", "ωB97M-V single point (104 atoms): 1,109 s on 8 vCPUs (AMD EPYC)."]}